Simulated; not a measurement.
{"formula": "Tl2Mn2TiTe6", "space_group": "C2/m", "property": "electric field gradients and quadrupole couplings", "method": {"name": "r²SCAN+rVV10", "program": "dft", "known_error": "In our tests on 74 crystals, none a known magnet or with a U, 83 quadrupole couplings lay typically 10% from the measured ones, but small ones can be far off, and in four salts with nearly degenerate d orbitals Fe's Mössbauer splittings were mostly 1.6 to 3 times too large."}, "notes": ["The gradients are for atoms at rest. Vzz is the tensor's principal value of largest size. A coupling is the size of eQVzz/h, for the isotope's tabulated quadrupole moment Q (Stone, IAEA, INDC(NDS)-0833, 2021). A site's number counts its element's sites in the structure's order.", "Spin–orbit coupling is left out, which can move the gradients at and beside Tl and Te. In our tests it moved some heavy elements' by next to nothing, and Bi's in Bi₂Se₃ by over half.", "We haven't compared a gradient at Tl with measurement, so the known error doesn't cover it.", "The gradients are those of the magnetic state, whose order, uneven filling of the orbitals or slight distortion can give a site a gradient or an asymmetry that the structure's symmetry forbids. Where it makes a site's atoms differ, the largest is given. An NQR line leaves out the hyperfine field of that order, which would split it.", "The remaining notes are on the crystal's structure and ground state.", "r²SCAN+rVV10 can give a metal moments that are too large, or that the real one lacks, and can choose the wrong order."], "caution": "Some of these results are doubtful; see the notes after them.", "values": {"sites": {"Tl": {"Vzz_1e21_V_per_m2": -8.34, "asymmetry": 0.38}, "Mn": {"Vzz_1e21_V_per_m2": 0.61, "asymmetry": 0.76, "Vzz_axis": "at 79° to its shortest bond (to Te)", "isotope": "55Mn", "quadrupole_coupling_size_MHz": 4.89, "highest_NQR_line_MHz": 1.34}, "Ti": {"Vzz_1e21_V_per_m2": 0.87, "asymmetry": 0.89, "isotope": "49Ti", "quadrupole_coupling_size_MHz": 5.18, "highest_NQR_line_MHz": 1.02}, "Te1": {"Vzz_1e21_V_per_m2": -15.8, "asymmetry": 0.34}, "Te2": {"Vzz_1e21_V_per_m2": 10.0, "asymmetry": 0.72}}}, "structure": {"cell": {"a": 6.995, "b": 12.016, "c": 8.19, "beta": 106.33}, "sites": [["Tl", "4g", 0, 0.1623, 0], ["Mn", "4h", 0, 0.3275, 0.5], ["Ti", "2c", 0, 0, 0.5], ["Te", "4i", 0.2713, 0, 0.3058], ["Te", "8j", 0.2344, 0.1632, 0.7017]], "relaxed_in": "r²SCAN+rVV10", "starting_structure": "a calculated one from the Alexandria database"}, "ground_state": {"method": "r²SCAN+rVV10", "program": "dft", "energy_above_hull_meV_per_atom": 47, "magnetic_order": "ferromagnetic"}, "notes_on_the_results": {"notes": ["By Löwdin's projections, Mn's d orbitals hold 5.43 electrons, and dxy + dx²−y² − (dxz + dyz)/2 − dz² is 0.00, with z along the axis of Vzz. These counts move charge from anions to cations, so they compare only between sites with like neighbours, and to about 0.03 electron. A positive imbalance makes Vzz more positive, but uneven p orbitals, which aren't counted, often outweigh it.", "At Tl, Ti, Te1 and Te2, a coarser mesh of k-points may change the gradient by up to a quarter, or by 0.04 × 10²¹ V/m² where it is small.", "Where the asymmetry is near 1, Vzz's sign and axis say little."]}, "run_times": {"this_property": ["r²SCAN+rVV10 single point with electric field gradients, 2 runs (11 atoms, spin-polarised): 92 s (294 k-points) and 3.6 min (567 k-points) on 16 vCPUs (Intel Xeon).", "r²SCAN+rVV10 single point (11 atoms, 288 k-points, spin-polarised): 2.1 min on 16 vCPUs (Intel Xeon).", "Together these used 1.9 vCPU-hours."]}}